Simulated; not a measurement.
{"formula": "Co3Ru", "space_group": "P6_3/mmc", "property": "orbital make-up of the electronic states", "method": {"name": "r²SCAN, with Löwdin's projections of the states", "program": "our DFT code", "known_error": "In our tests on 61 crystals, our DFT code and VASP agreed within 0.05 eV on a centre and 1 point on a share nine times in ten, but another choice of orbitals often changes a share by 10 to 60% of itself, and typically moves a centre by 0.1 eV, or by 0.3 for an early metal's d and 0.7 for a metal's p."}, "notes": ["Our DFT code projects the states on free atoms' orbitals, made orthogonal by Löwdin's method, and our own script averages over energy, so counts and shares are approximate.", "A shell's centre is the mean energy of the middle 80% of its filled states, over all its element's atoms, and its marks are the means around their 10% and 90% points. Its count includes its share of the bonds, so a formally empty shell has one too.", "Energies are from the Fermi level, and states are counted down to −12 eV. A shell may have gaps between its marks, so its centre is a mean and needn't be a level. Weight in a distant band can pull a mark far out, and the centre too.", "Densities of states are of both spins, and are converged to about 5%, except beside narrow peaks and in dips. Those at the Fermi level are averaged over about 0.1 eV, so beside a steep edge they take in its tail.", "The rest of the states lies in shells that aren't named, such as most elements' outer s, or in no orbital, as between the atoms. Most metals' empty p shells aren't projected on, so their neighbours' counts and shares take in part of that weight.", "The remaining notes are on the crystal's structure and ground state.", "r²SCAN puts the magnetic metals Cr, Fe and Co too low in energy beside many of their compounds, so one that has been made can seem unstable, most of all where that element is among its competing phases.", "r²SCAN can give a metal moments that are too large, or that the real one lacks, and can choose the wrong order."], "caution": "The crystal's structure or ground state is in some doubt; see the notes after the results.", "structure": {"cell": {"a": 5.088, "c": 4.15}, "sites": [["Co", "6h", 0.8371, 0.6742, 0.25], ["Ru", "2c", "1/3", "2/3", 0.25]], "relaxed_in": "r²SCAN", "starting_structure": "a calculated one from the Materials Project"}, "values": {"filled_shells": {"Co 3d": {"electrons_per_atom": 7.7, "centre_eV": -2.55, "lower_mark_eV": -4.7, "upper_mark_eV": -0.6}, "Ru 4d": {"electrons_per_atom": 7.5, "centre_eV": -2.76, "lower_mark_eV": -5.2, "upper_mark_eV": -0.5}}, "states_at_the_fermi_level_per_eV_per_atom": 1.08, "mean_states_per_eV_per_atom_in_ranges_from_the_fermi_level": {"−1.5 to 0 eV": 1.63, "−0.3 to 0 eV": 1.2, "0 to 0.3 eV": 1.03, "0 to 1.5 eV": 0.86}, "shares_at_the_fermi_level_percent": {"Co 3d": 70, "Ru 4d": 24, "the rest": 6}, "states_at_the_fermi_level_per_eV_per_atom_of_its_element": {"Co 3d": 1.0, "Ru 4d": 1.03}}, "ground_state": {"method": "r²SCAN", "program": "our DFT code", "energy_above_hull_meV_per_atom": 173, "magnetic_order": "ferromagnetic"}, "notes_on_the_results": {"notes": ["Within 1.5 eV of the Fermi level the density of states, per eV and atom and averaged over about 0.1 eV, is highest (2.02) at −0.85 eV. It stays above half of that from −1.88 to +0.18 eV, which reaches beyond those 1.5 eV. Within 1.5 eV of the Fermi level it is lowest (0.53) at +0.65 eV.", "The remaining notes are on the crystal's structure and ground state.", "Another structure of this formula, one built by analogy with a form of RuIr₃, in space group I4/mmm, lies 34 meV per atom below the crystal.", "The ground state leaves out spin–orbit coupling, which is strong on Ru, and can change or remove the moments, and with them the order and any gap."]}, "run_times": {"this_property": ["Our DFT code, r²SCAN single point with density of states (8 atoms, 576 k-points, 3,600-point k-mesh for the density of states, spin-polarised): 27 s on 16 vCPUs (AMD EPYC)."]}}